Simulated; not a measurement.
{"formula": "Sr2TiSnO6", "space_group": "C2/m", "property": "shifts of the vibrations at Γ with pressure", "method": {"name": "harmonic modes at Γ, from force constants by perturbation theory in r²SCAN, in cells with 2% less and more volume, with the shape and atoms relaxed", "program": "The DFT code, with our own scripts for the modes and their slopes", "known_error": "In our tests on 14 insulators without moments, half of 62 measured slopes, all under 10 cm⁻¹ per GPa, were met within 0.4, and nine in ten within 1.1."}, "notes": ["A Grüneisen parameter is −d ln ν/d ln V, and a slope is that times the frequency over the bulk modulus, both at zero pressure and 0 K.", "In our tests, two codes' Grüneisen parameters differed by up to 0.15 for lines above 170 cm⁻¹, and mostly by up to 0.4 for those from 90 to 150, and none under 90 was compared. For a line near 90 cm⁻¹ that pressure softens fast, they were −5.9 and −4.4.", "Polar modes are taken at their transverse frequencies.", "The cell's angles change too, so the axes' changes needn't add up to the volume's.", "Wavevectors q are in the reciprocal axes of the conventional cell.", "The values leave out spin–orbit coupling.", "The remaining notes are on the crystal's structure and ground state.", "In a wide-gap oxide of Ti, V, Nb, Ta, Mo or W, the gap in r²SCAN is typically 0 to 15% below the measured edge of absorption, by our tests."], "caution": "Some of these results are doubtful; see the notes after them.", "structure": {"cell": {"a": 9.726, "b": 5.62, "c": 5.651, "beta": 125.44}, "sites": [["Sr", "4i", 0.2502, 0, 0.7534], ["Ti", "2a", 0, 0, 0], ["Sn", "2d", 0, 0.5, 0.5], ["O", "4i", 0.2442, 0, 0.2974], ["O", "8j", 0.0279, 0.2447, 0.7839]], "relaxed_in": "r²SCAN", "starting_structure": "a calculated one from the Alexandria database"}, "values": {"highest_mode_slope_cm-1_per_GPa": 6.6, "highest_mode_gruneisen_parameter": 1.44, "least_gruneisen_parameter_of_modes_from_50_cm-1": 0.72, "modes": [{"frequency_cm-1": 50, "symmetry": "Bg", "allowed_in": "Raman", "gruneisen_parameter": 6.8, "slope_cm-1_per_GPa": 2.0, "kinetic_energy_and_motion": "O 100%"}, {"frequency_cm-1": 59, "symmetry": "Bg", "allowed_in": "Raman", "gruneisen_parameter": 1.3, "slope_cm-1_per_GPa": 0.4, "kinetic_energy_and_motion": "O 95%"}, {"frequency_cm-1": 131, "symmetry": "Au", "allowed_in": "infrared", "gruneisen_parameter": 3.8, "slope_cm-1_per_GPa": 2.9, "kinetic_energy_and_motion": "Sr 56%, O 30%"}, {"frequency_cm-1": 133, "symmetry": "Bg", "allowed_in": "Raman", "gruneisen_parameter": 2.8, "slope_cm-1_per_GPa": 2.1, "kinetic_energy_and_motion": "Sr 94%"}, {"frequency_cm-1": 137, "symmetry": "Ag", "allowed_in": "Raman", "gruneisen_parameter": 2.6, "slope_cm-1_per_GPa": 2.0, "kinetic_energy_and_motion": "Sr 99%"}, {"frequency_cm-1": 142, "symmetry": "Bu", "allowed_in": "infrared", "gruneisen_parameter": 3.5, "slope_cm-1_per_GPa": 2.8, "kinetic_energy_and_motion": "Sr 58%, O 23%"}, {"frequency_cm-1": 142, "symmetry": "Ag", "allowed_in": "Raman", "gruneisen_parameter": 2.8, "slope_cm-1_per_GPa": 2.2, "kinetic_energy_and_motion": "Sr 82%, O 18%"}, {"frequency_cm-1": 163, "symmetry": "Bu", "allowed_in": "infrared", "gruneisen_parameter": 3.0, "slope_cm-1_per_GPa": 2.8, "kinetic_energy_and_motion": "Sr 59%, Sn 20%, O 16%"}, {"frequency_cm-1": 187, "symmetry": "Ag", "allowed_in": "Raman", "gruneisen_parameter": 2.79, "slope_cm-1_per_GPa": 3.0, "kinetic_energy_and_motion": "O 82%, Sr 18%"}, {"frequency_cm-1": 227, "symmetry": "Au", "allowed_in": "infrared", "gruneisen_parameter": 0.93, "slope_cm-1_per_GPa": 1.2, "kinetic_energy_and_motion": "O 74%, Sn 19%"}, {"frequency_cm-1": 240, "symmetry": "Au", "allowed_in": "infrared", "gruneisen_parameter": 1.01, "slope_cm-1_per_GPa": 1.4, "kinetic_energy_and_motion": "O 96%"}, {"frequency_cm-1": 243, "symmetry": "Bu", "allowed_in": "infrared", "gruneisen_parameter": 1.72, "slope_cm-1_per_GPa": 2.4, "kinetic_energy_and_motion": "O 60%, Sn 29%"}, {"frequency_cm-1": 261, "symmetry": "Bu", "allowed_in": "infrared", "gruneisen_parameter": 1.91, "slope_cm-1_per_GPa": 2.9, "kinetic_energy_and_motion": "O 62%, Sn 28%"}, {"frequency_cm-1": 273, "symmetry": "Au", "allowed_in": "infrared", "gruneisen_parameter": 1.13, "slope_cm-1_per_GPa": 1.8, "kinetic_energy_and_motion": "O 81%, Sn 15%"}, {"frequency_cm-1": 302, "symmetry": "Bu", "allowed_in": "infrared", "gruneisen_parameter": 1.58, "slope_cm-1_per_GPa": 2.7, "kinetic_energy_and_motion": "O 94%"}, {"frequency_cm-1": 354, "symmetry": "Au", "allowed_in": "infrared", "gruneisen_parameter": 1.33, "slope_cm-1_per_GPa": 2.7, "kinetic_energy_and_motion": "Ti 77%, Sn 22%"}, {"frequency_cm-1": 357, "symmetry": "Bu", "allowed_in": "infrared", "gruneisen_parameter": 1.5, "slope_cm-1_per_GPa": 3.1, "kinetic_energy_and_motion": "Ti 73%, Sn 23%"}, {"frequency_cm-1": 358, "symmetry": "Bu", "allowed_in": "infrared", "gruneisen_parameter": 1.49, "slope_cm-1_per_GPa": 3.1, "kinetic_energy_and_motion": "Ti 73%, Sn 23%"}, {"frequency_cm-1": 402, "symmetry": "Bg", "allowed_in": "Raman", "gruneisen_parameter": 0.72, "slope_cm-1_per_GPa": 1.7, "kinetic_energy_and_motion": "O 99%"}, {"frequency_cm-1": 413, "symmetry": "Ag", "allowed_in": "Raman", "gruneisen_parameter": 0.82, "slope_cm-1_per_GPa": 1.9, "kinetic_energy_and_motion": "O 100%"}, {"frequency_cm-1": 421, "symmetry": "Ag", "allowed_in": "Raman", "gruneisen_parameter": 1.12, "slope_cm-1_per_GPa": 2.7, "kinetic_energy_and_motion": "O 100%"}, {"frequency_cm-1": 515, "symmetry": "Bg", "allowed_in": "Raman", "gruneisen_parameter": 2.73, "slope_cm-1_per_GPa": 8.1, "kinetic_energy_and_motion": "O 100%; stretches Sn–O and Ti–O"}, {"frequency_cm-1": 518, "symmetry": "Ag", "allowed_in": "Raman", "gruneisen_parameter": 2.71, "slope_cm-1_per_GPa": 8.0, "kinetic_energy_and_motion": "O 100%; stretches Sn–O and Ti–O"}, {"frequency_cm-1": 586, "symmetry": "Au", "allowed_in": "infrared", "gruneisen_parameter": 2.06, "slope_cm-1_per_GPa": 6.9, "kinetic_energy_and_motion": "O 97%; stretches Sn–O and Ti–O"}, {"frequency_cm-1": 592, "symmetry": "Bu", "allowed_in": "infrared", "gruneisen_parameter": 2.14, "slope_cm-1_per_GPa": 7.3, "kinetic_energy_and_motion": "O 97%; stretches Sn–O and Ti–O"}, {"frequency_cm-1": 604, "symmetry": "Bu", "allowed_in": "infrared", "gruneisen_parameter": 2.08, "slope_cm-1_per_GPa": 7.2, "kinetic_energy_and_motion": "O 97%; stretches Sn–O and Ti–O"}, {"frequency_cm-1": 804, "symmetry": "Ag", "allowed_in": "Raman", "gruneisen_parameter": 1.44, "slope_cm-1_per_GPa": 6.6, "kinetic_energy_and_motion": "O 100%; stretches Sn–O and Ti–O"}], "bulk_modulus_GPa": 174, "percent_change_of_axes_for_1_percent_of_volume": {"a": 0.34, "b": 0.35, "c": 0.29}}, "ground_state": {"method": "r²SCAN", "program": "dft", "energy_above_hull_meV_per_atom": 8, "magnetic_order": "none"}, "notes_on_the_results": {"notes": ["Its harmonic spectrum, by frozen waves, has a mode of 35i cm⁻¹ at the zone-boundary point q = (1, 0, 0), so the crystal may distort at 0 K, and all of this is for the undistorted structure."]}, "run_times": {"this_property": ["r²SCAN relaxation in a fixed cell, 7 runs (10 atoms, 300 k-points): from 5 s (1 step) to 21 s (4 steps) on 16 vCPUs (AMD EPYC), summing to 62 s.", "r²SCAN DFPT Γ-point phonons with their ground state, 3 runs (10 atoms, 4×4×4 k-mesh): 12 to 22 s each on 16 vCPUs (Intel Xeon), summing to 47 s.", "Together these used 29 vCPU-minutes."]}}